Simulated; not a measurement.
{"formula": "Gd2Ta2O7Cl2", "space_group": "C2/m", "property": "effective masses", "method": {"name": "r²SCAN without spin–orbit coupling or phonons, as the bare bands' conductivity masses, averaged over each edge's carriers at 300 K", "program": "The DFT code and BoltzTraP2 26.3.1", "known_error": "We have no test on magnets or on bands as narrow as its holes', whose masses depend strongly on the functional, and whose real carriers often hop as small polarons."}, "notes": ["A carrier's mass is the harmonic mean over directions.", "The distance to the next band is the least at one k-point, among the states within 0.1 eV of the edge.", "Spin–orbit coupling on its heavy atoms can change the masses markedly.", "The moments are held in their order, which a real crystal may have lost at 300 K. Another order, even of nearly the same energy, can halve or double a heavy mass.", "Values are capped at 50 mₑ. A heavier mass is only rough, and the interpolation's noise can make it far too light.", "The remaining notes are on the crystal's structure and ground state.", "In a wide-gap oxide of Ti, V, Nb, Ta, Mo or W, the gap in r²SCAN is typically 0 to 15% below the measured edge of absorption, by our tests.", "r²SCAN can choose the wrong magnetic order, or give one to a crystal that really has none."], "structure": {"cell": {"a": 15.288, "b": 3.891, "c": 6.842, "beta": 113.97}, "sites": [["Gd", "4i", 0.3056, 0, 0.3374], ["Ta", "4i", 0.0349, 0, 0.3007], ["O", "2a", 0, 0, 0], ["O", "4i", 0.0822, 0, 0.6559], ["O", "4i", 0.1773, 0, 0.4357], ["O", "4i", 0.4516, 0, 0.6565], ["Cl", "4i", 0.3205, 0, 0.9345]], "relaxed_in": "r²SCAN", "starting_structure": "a calculated one from the Open Quantum Materials Database"}, "values": {"electron_mass_mₑ": 2.4, "electron_masses_by_direction_mₑ": {"along b": 1.1, "at 2° from c": 3.3, "at 2° from the normal to the bc plane": "over 50"}, "electron_density_of_states_mass_mₑ": 4.0, "effective_density_of_conduction_states_at_300_K_per_cm3": 2e+20, "distance_to_the_next_conduction_band_of_its_spin_eV": 0.22, "hole_mass_mₑ": 3.5, "hole_masses_by_direction_mₑ": {"along b": 2.3, "at 19° from [10−1]": 3.2, "at 25° from [101]": 9.5}, "hole_density_of_states_mass_mₑ": 5.4, "effective_density_of_valence_states_at_300_K_per_cm3": 3.1e+20, "distance_to_the_next_valence_band_of_its_spin_eV": 0.0}, "ground_state": {"method": "r²SCAN", "program": "dft", "energy_above_hull_meV_per_atom": 0, "magnetic_order": "antiferromagnetic"}, "notes_on_the_results": {"notes": ["Electrons: 1.05 mₑ along b, 3.33 at 2° from c and 98 at 2° from the normal to the bc plane, with a harmonic mean of 2.37. Their density-of-states mass, with all bands and valleys, is 4.00 mₑ. At the edge's own wavevector, the next band of its spin lies 0.33 eV higher. Among the states within 0.1 eV of the edge, that vertical distance falls to about 0.22 eV.", "The magnetic cell is twice as large as the crystal's primitive cell. That folds the bands, so the next band can be the same one, brought from another wavevector."]}, "run_times": {"this_property": ["r²SCAN single point with band energies, 5 runs (26 atoms, 120 k-points, spin-polarised): from 61 s (bands at 76 k-points) to 2.3 min (bands at 320 k-points) on 16 vCPUs, summing to 7.9 min.", "BoltzTraP2, band interpolation and Boltzmann transport (26 atoms, 20 bands, 600 irreducible k-points): 12 s on 4 vCPUs (AMD EPYC).", "Together these used 2.1 vCPU-hours."]}}